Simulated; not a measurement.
{"formula": "BaSr2In6O12", "space_group": "P-6", "property": "spontaneous polarisation and its reversal", "method": {"name": "the symmetry of the structure as r²SCAN relaxed it, within 0.03 Å", "program": "dft", "known_error": "A shallow polar well can be lost in this method, as that of SbSI, a real ferroelectric, was in our tests."}, "notes": ["The remaining notes are on the crystal's structure and ground state.", "The gap in r²SCAN is typically 20 to 30% too narrow, by our tests."], "structure": {"cell": {"a": 9.996, "c": 3.313}, "sites": [["Ba", "1a", 0, 0, 0], ["Sr", "1c", "1/3", "2/3", 0], ["Sr", "1f", "2/3", "1/3", 0.5], ["In", "3j", 0.0016, 0.3506, 0], ["In", "3k", 0.3494, 0.3487, 0.5], ["O", "3j", 0.115, 0.8035, 0], ["O", "3j", 0.5223, 0.3969, 0], ["O", "3k", 0.1215, 0.52, 0.5], ["O", "3k", 0.2873, 0.104, 0.5]], "relaxed_in": "r²SCAN", "starting_structure": "a calculated one from the Materials Project"}, "values": {"spontaneous_polarisation_μC_per_cm2": 0}, "ground_state": {"method": "r²SCAN", "program": "dft", "energy_above_hull_meV_per_atom": 18, "magnetic_order": "none"}, "notes_on_the_results": {"notes": ["The polar starting structure relaxes into one that isn't polar, and so has nothing to reverse.", "The remaining notes are on the crystal's structure and ground state.", "The crystal's relaxation began in space group P3 with 21 atoms in the primitive cell, and ended within 0.03 Å of the higher symmetry of space group P-6."]}}